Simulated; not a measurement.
{"formula": "SiO2", "space_group": "P3_221", "property": "a dopant's or impurity's charge states, levels and formation energy", "of": {"defect": "interstitial Ag"}, "series": ["Guests between the atoms in SiO2 (P3_221)", "Ag between the atoms in different crystals"], "results": {"r²SCAN": {"method": {"name": "r²SCAN supercell at one k-point, searched from several starting structures in PBEsol, with more supplied afterwards, corrected for its size, and set against HSE06's band edges, with the energies of the states that are stable or nearly so from a larger supercell of 162 atoms", "program": "VASP 6.6.1 for the supercells and the alignment of the band edges, and our DFT code for the host's permittivities, gap in HSE06 and competing phases, with our own scripts for the search, the relaxations and the size correction", "known_error": "As it's run here, against 10 measured levels of interstitials (all in Si or Ge), this method was 0.08 eV off on average, or 7% of the gap (18% at worst), where guessing mid-gap is 27% off. Any that it didn't find in the gap (2) count as at its edge. That passed our mark. As it's run here, against 33 measured levels of 4d and 5d metals on a site (21 in Si or Ge), this method was 0.18 eV off on average, or 14% of the gap (35% at worst), and mostly too high, where guessing mid-gap is 26% off. Any that it didn't find in the gap (5) count as at its edge. That passed our mark. The tests of the method as it's run here weren't blind: the calculation, and our rules for which values count, were refined after results on those cases had been seen, though nothing was fitted to them. Formation energies were checked only for 8 interstitial 3d metals in Si, and were 0.43 eV (16%) from measured ones on average, and mostly too low.", "formation_energies": "They are VASP's, all lowered by 0.11 eV, which is our DFT code's difference from it on single points at a charge of +1, each with its own elements. That is because VASP's PAW files here are lighter."}, "values": {"host_band_gap_in_HSE06_eV": 7.79, "stable_charges": [2, 1, -1], "transition_levels": [{"charges": "+2/+1", "above_valence_band_eV": 0.51, "below_conduction_band_eV": 7.28}, {"charges": "+1/-1", "above_valence_band_eV": 5.54, "below_conduction_band_eV": 2.25}], "formation_energy_with_fermi_level_at_valence_band_top_eV": {"+2": -1.77, "+1": -1.26, "0": 4.79, "-1": 9.82}, "formation_energy_with_fermi_level_in_mid_gap_eV": 2.64, "growth_for_these_energies": {"favours_the_defect": "most", "chemical_potentials_from_elements_at_0_K_eV": {"Ag": 0.0}, "in_equilibrium_with": ["elemental Ag"]}, "unpaired_electrons": {"+2": 1, "+1": 0, "-1": 0}, "capture_of_a_carrier": {"charge_before": 2, "captures": "electron", "zero_phonon_line_eV": 7.28, "relaxation_energy_eV": 1.0, "mean_phonon_energy_meV": 80, "huang_rhys_factor": null, "classical_barrier_to_nonradiative_capture_eV": 9.85, "emission_peak_if_radiative_eV": 6.28, "emission_width_at_300_K_eV": 0.7}}, "bader_charges": {"method": "Bader's partition of r²SCAN's density in our DFT code, on VASP's structures and spins, in units of e. They are usually much smaller than formal charges.", "by_the_cell's_charge": {"+2": {"guest": 1.07, "nearest_neighbours": [{"element": "O", "count": 6, "mean_charge": -1.59, "in_the_perfect_crystal": -1.68}]}, "+1": {"guest": 0.7, "nearest_neighbours": [{"element": "O", "count": 4, "mean_charge": -1.66, "in_the_perfect_crystal": -1.68}]}, "−1": {"guest": 0.1, "nearest_neighbours": [{"element": "Si", "count": 1, "mean_charge": 2.47, "in_the_perfect_crystal": 3.37}, {"element": "O", "count": 3, "mean_charge": -1.68, "in_the_perfect_crystal": -1.68}]}}}, "second_code": {"method": "Our DFT code repeated the stable states in r²SCAN as single points on VASP's structures and spins, with its own PAW files and its own energies of the elements. It then searched each for a lower electronic state, with the spin free and the atoms held. The structures, the band edges, any change in a larger supercell and any hydrogen-like estimate are taken from the first calculation, so those aren't checked.", "levels_above_valence_band": {"(+2/+1)": {"VASP_eV": 0.51, "dft_eV": 0.55, "difference_as_percent_of_the_gap": 0.5}, "(+1/−1)": {"VASP_eV": 5.54, "dft_eV": 5.55, "difference_as_percent_of_the_gap": 0.1}}, "formation_energy_from_the_elements_in_mid_gap": {"VASP_eV": 2.75, "dft_eV": 2.64, "difference_as_percent": -4.1}, "search_by_charge": {"+2": "It found no state more than 0.05 eV lower.", "+1": "It found no state more than 0.05 eV lower.", "−1": "It found no state more than 0.05 eV lower."}}, "g0w0": {"method": "Our DFT code ran G₀W₀ from r²SCAN, without spin–orbit coupling, on the host's own cell, with a k-mesh of 3×3×3, and on the defect's closed shells, with the supercell's 72 sites and one k-point. A closed shell's quasiparticle gives the level with the atoms held, and our own code corrects that for the cell's size, taking its charge as a point. VASP's energy of the relaxation that follows is added where an electron leaves, and subtracted where one arrives. A level that takes several electrons at once is the mean of its steps. These levels weren't converged in the cell's size or checked against measurements, and a d or f level can depend strongly on the functional from which G₀W₀ starts.", "host's_gap_eV": 9.7, "levels": {"(+2/+1)": {"r²SCAN's_level_as_percent_of_HSE06's_gap": 7, "G₀W₀'s_level_above_its_valence_band_eV": 0.51, "as_percent_of_its_gap": 5, "steps": [{"from_charge": 1, "to_charge": 2, "G₀W₀'s_level_with_the_atoms_held_eV": -0.09, "r²SCAN's_relaxation_energy_eV": 0.56, "change_in_a_larger_supercell_eV": 0.04}]}, "(+1/−1)": {"r²SCAN's_level_as_percent_of_HSE06's_gap": 71, "G₀W₀'s_level_above_its_valence_band_eV": 6.7, "as_percent_of_its_gap": 69, "steps": [{"from_charge": 1, "to_charge": 0, "G₀W₀'s_level_with_the_atoms_held_eV": 8.47, "r²SCAN's_relaxation_energy_eV": 1.16, "change_in_a_larger_supercell_eV": 0.05}, {"from_charge": -1, "to_charge": 0, "G₀W₀'s_level_with_the_atoms_held_eV": 4.08, "r²SCAN's_relaxation_energy_eV": 2.16, "change_in_a_larger_supercell_eV": -0.21}]}}}}, "HSE06": {"method": {"name": "HSE06 supercell at one k-point, with the atoms relaxed from where r²SCAN left them after a search in PBEsol, and also from where the other hybrid did, and from the structures that were supplied afterwards, and corrected for its size, with r²SCAN's changes of energy in a larger supercell of 162 atoms", "program": "Our DFT code, after the semilocal runs in VASP 6.6.1, with our own scripts for the search, the relaxations and the size correction", "known_error": "As it's run here, against 9 measured levels of interstitials (all in Si or Ge), this method was 0.13 eV off on average, or 12% of the gap (28% at worst), where guessing mid-gap is 26% off. Any that it didn't find in the gap (2) count as at its edge. That missed our pass mark, since it lacked over a fifth of the levels. It gave no value for 1 more. As it's run here, against 33 measured levels of 4d and 5d metals on a site (21 in Si or Ge), this method was 0.12 eV off on average, or 10% of the gap (32% at worst), and mostly too high, where guessing mid-gap is 26% off. Any that it didn't find in the gap (6) count as at its edge. That passed our mark. The tests of the method as it's run here weren't blind: the calculation, and our rules for which values count, were refined after results on those cases had been seen, though nothing was fitted to them."}, "values": {"host_band_gap_eV": 7.82, "stable_charges": [2, 1, -1], "transition_levels": [{"charges": "+2/+1", "above_valence_band_eV": 0.25, "below_conduction_band_eV": 7.57}, {"charges": "+1/-1", "above_valence_band_eV": 5.55, "below_conduction_band_eV": 2.27}], "capture_of_a_carrier": {"charge_before": 2, "captures": "electron", "zero_phonon_line_eV": 7.57, "relaxation_energy_eV": 1.21, "mean_phonon_energy_meV": 83, "huang_rhys_factor": null, "classical_barrier_to_nonradiative_capture_eV": 8.35, "emission_peak_if_radiative_eV": 6.36, "emission_width_at_300_K_eV": 0.78}}}, "DD-RSH-CAM": {"method": {"name": "DD-RSH-CAM supercell at one k-point, with the atoms relaxed from where r²SCAN left them after a search in PBEsol, and also from where the other hybrid did, and from the structures that were supplied afterwards, and corrected for its size, with r²SCAN's changes of energy in a larger supercell of 162 atoms", "program": "Our DFT code, after the semilocal runs in VASP 6.6.1, with our own scripts for the search, the relaxations and the size correction", "known_error": "As it's run here, against 9 measured levels of interstitials (all in Si or Ge), this method was 0.23 eV off on average, or 20% of the gap (54% at worst), and mostly too high, where guessing mid-gap is 26% off. Any that it didn't find in the gap (2) count as at its edge. That missed our pass mark, since it lacked over a fifth of the levels. It gave no value for 1 more. As it's run here, against 31 measured levels of 4d and 5d metals on a site (21 in Si or Ge), this method was 0.17 eV off on average, or 13% of the gap (32% at worst), and mostly too high, where guessing mid-gap is 25% off. Any that it didn't find in the gap (6) count as at its edge. That passed our mark. It gave no value for 2 more. The tests of the method as it's run here weren't blind: the calculation, and our rules for which values count, were refined after results on those cases had been seen, though nothing was fitted to them."}, "values": {"host_band_gap_eV": 10.96, "stable_charges": [2, 1, -1], "transition_levels": [{"charges": "+2/+1", "above_valence_band_eV": 1.88, "below_conduction_band_eV": 9.09}, {"charges": "+1/-1", "above_valence_band_eV": 7.86, "below_conduction_band_eV": 3.1}], "capture_of_a_carrier": {"charge_before": 2, "captures": "electron", "zero_phonon_line_eV": 9.09, "relaxation_energy_eV": 1.42, "mean_phonon_energy_meV": 84, "huang_rhys_factor": null, "classical_barrier_to_nonradiative_capture_eV": 10.38, "emission_peak_if_radiative_eV": 7.67, "emission_width_at_300_K_eV": 0.84}}}}, "agreement": "The functionals r²SCAN, HSE06 and DD-RSH-CAM agree that this defect can turn positive (a donor level) or negative (an acceptor level), and that it is stable at a charge of +2, +1 and −1. A level counts here however deep it is, and needn't dope the crystal. Of the levels that can be compared, (+2/+1) differs most: r²SCAN, HSE06 and DD-RSH-CAM put it 7%, 3% and 17% of the way up their gaps, and differ by 14% of the gap. These results aren't independent: they share the structures that were supplied, the hybrids otherwise start from r²SCAN's structures and spins, or from each other's, and try no other charge, and r²SCAN takes HSE06's band edges.", "formation_energy_from_the_elements_in_mid_gap": {"about": "The guest comes from its element at 0 K, and any atom that it replaces returns to its own, so no compound limits their chemical potentials. The Fermi level is in the middle of HSE06's gap, and each method has its own lowest charge there. The elements have r²SCAN's structures and magnetic orders in each method, but for weak moments and moves worth under 0.05 eV, and any change that r²SCAN found in a larger supercell is added in each. Unless it's noted otherwise, the r²SCAN and rev-vdW-DF2 values are VASP's, shifted by our DFT code's difference from it on single points in r²SCAN. The HSE06 value comes from the same code and supercells as its levels, with no dispersion forces. The rev-vdW-DF2 value comes from single points in VASP on r²SCAN's structures and spins, at each charge within 0.5 eV of the lowest in r²SCAN. HSE06's and rev-vdW-DF2's formation energies haven't been checked against measurements.", "r²SCAN": {"program": "VASP, shifted towards our DFT code", "charge": 1, "energy_eV": 2.64}, "HSE06": {"program": "our DFT code", "charge": 1, "energy_eV": 2.76, "by_charge_with_fermi_level_at_valence_band_top_eV": {"+2": -1.4, "+1": -1.15, "−1": 9.96}}, "rev-vdW-DF2": {"program": "VASP, shifted towards our DFT code", "charge": 1, "energy_eV": 2.65}, "agreement": {"on_the_sign": "they agree", "spread_eV": 0.12, "spread_as_percent_of_the_mean_size": 4}}, "explaining_quantities": {"about": "These are for the first supercell, and the charges that came out stable, except those whose energy is only an estimate. Each functional relaxes from the last one's structure, and stops once it's predicted to gain under 8 meV more (16 in r²SCAN, after its first step), so distances may be a few hundredths of an Å off its own minimum, or still the last one's. One k-point can split bonds that should be equal, by as much as 6% for a soft centre in a narrow gap, and so a splitting of that size doesn't show a real distortion. A guest's move off its site may be false too. Orbitals are Kohn–Sham ones at the supercell's one k-point, which misses the band edges, and count from that functional's own valence-band top with no correction for the cell's charge, so they aren't transition levels. The nearest atoms needn't all be bonded.", "host_band_edges_on_r²SCAN's_structure_with_the_mean_potentials_aligned": {"r²SCAN": {"valence_band_top_eV": 0.0, "conduction_band_bottom_eV": 6.6}, "HSE06": {"valence_band_top_eV": -0.89, "conduction_band_bottom_eV": 6.9}}, "host_static_permittivity_in_r²SCAN_principal_values": [4.4, 4.4, 4.6], "r²SCAN": {"moments_and_shares": "within VASP's atomic spheres", "by_charge": {"+2": {"nearest_atoms_Å": {"O": [2.09, 2.09, 2.41, 2.46, 2.47, 2.53]}, "largest_move_of_a_host_atom_Å": 0.35, "the_cell's_moment_μB": 1, "moment_on_the_guest_μB": 0.46, "highest_filled_orbital": {"eV": -0.13, "percent_on_the_guest": 0}, "lowest_empty_orbital": {"eV": 0.43, "percent_on_the_guest": 53}}, "+1": {"nearest_atoms_Å": {"O": [2.24, 2.24, 2.55, 2.55, 2.76, 2.76]}, "largest_move_of_a_host_atom_Å": 0.44, "the_cell's_moment_μB": 0, "highest_filled_orbital": {"eV": 0.85, "percent_on_the_guest": 70}, "lowest_empty_orbital": {"eV": 6.05, "percent_on_the_guest": 49}}, "-1": {"nearest_atoms_Å": {"Si": [2.31], "O": [2.35, 2.75, 2.75, 2.82]}, "largest_move_of_a_host_atom_Å": 2.54, "the_cell's_moment_μB": 0, "highest_filled_orbital": {"eV": 2.85, "percent_on_the_guest": 53}, "lowest_empty_orbital": {"eV": 6.91, "percent_on_the_guest": 23}}}}, "HSE06": {"moments_and_shares": "Hirshfeld's and Voronoi's, in our DFT code", "by_charge": {"+2": {"nearest_atoms_Å": {"O": [2.06, 2.06, 2.39, 2.45, 2.45, 2.5]}, "largest_move_of_a_host_atom_Å": 0.31, "the_cell's_moment_μB": 1, "moment_on_the_guest_μB": 0.55, "highest_filled_orbital": {"eV": -0.13, "percent_on_the_guest": 0}, "lowest_empty_orbital": {"eV": 1.75, "percent_on_the_guest": 55}}, "+1": {"nearest_atoms_Å": {"O": [2.23, 2.24, 2.53, 2.53, 2.79, 2.79]}, "largest_move_of_a_host_atom_Å": 0.44, "the_cell's_moment_μB": 0, "highest_filled_orbital": {"eV": 0.7, "percent_on_the_guest": 57}, "lowest_empty_orbital": {"eV": 7.34, "percent_on_the_guest": 29}}, "-1": {"nearest_atoms_Å": {"Si": [2.33, 2.9], "O": [2.34, 2.73, 2.74, 2.83]}, "largest_move_of_a_host_atom_Å": 2.53, "the_cell's_moment_μB": 0, "highest_filled_orbital": {"eV": 3.24, "percent_on_the_guest": 40}, "lowest_empty_orbital": {"eV": 8.15, "percent_on_the_guest": 12}}}}, "DD-RSH-CAM": {"moments_and_shares": "Hirshfeld's and Voronoi's, in our DFT code", "by_charge": {"+2": {"nearest_atoms_Å": {"O": [2.04, 2.04, 2.37, 2.42, 2.43, 2.47]}, "largest_move_of_a_host_atom_Å": 0.29, "the_cell's_moment_μB": 1, "moment_on_the_guest_μB": 0.68, "highest_filled_orbital": {"eV": -0.14, "percent_on_the_guest": 0}, "lowest_empty_orbital": {"eV": 5.3, "percent_on_the_guest": 67}}, "+1": {"nearest_atoms_Å": {"O": [2.28, 2.28, 2.51, 2.51, 2.57, 2.57]}, "largest_move_of_a_host_atom_Å": 0.52, "the_cell's_moment_μB": 0, "highest_filled_orbital": {"eV": 0.63, "percent_on_the_guest": 51}, "lowest_empty_orbital": {"eV": 10.55, "percent_on_the_guest": 27}}, "-1": {"nearest_atoms_Å": {"O": [2.32, 2.67, 2.71, 2.88], "Si": [2.36]}, "largest_move_of_a_host_atom_Å": 2.56, "the_cell's_moment_μB": 0, "highest_filled_orbital": {"eV": 4.18, "percent_on_the_guest": 37}, "lowest_empty_orbital": {"eV": 11.31, "percent_on_the_guest": 10}}}}}, "structure": {"host": {"relaxed_in": "r²SCAN", "relaxed_by": "our DFT code", "cell": {"a": 4.92, "c": 5.416}, "sites": [["Si", "3a", 0.4689, 0, "2/3"], ["O", "6c", 0.1439, 0.7308, 0.5489]], "starting_structure": "a measured one from the Crystallography Open Database"}, "defect_in_r²SCAN": {"supercell_vectors_Å": [[-4.92, -8.521, 0.0], [-9.839, 0.0, 0.0], [0.0, 0.0, -10.832]], "the_16_nearest_atoms_from_the_guest_by_charge_Å": {"+2": [["O", -1.78, -1.07, 0.26], ["O", 1.82, 1.02, -0.24], ["O", 0.45, 1.43, 1.88], ["O", -1.55, 0.3, -1.89], ["O", 1.55, -1.26, -1.45], ["O", 0.31, -2.03, 1.47], ["Si", 1.61, 2.17, 0.97], ["Si", 2.71, -0.23, -0.94], ["Si", -2.72, -0.33, -0.93], ["Si", -1.18, -2.47, 0.99], ["O", -0.87, 2.74, -1.4], ["O", -2.0, 2.12, 1.48], ["Si", -0.99, 1.69, -2.63], ["Si", -1.0, 1.67, 2.67], ["O", 0.47, 1.37, -3.23], ["O", -1.45, 0.26, 3.29]], "+1": [["O", -0.51, 2.17, 0.17], ["O", -0.51, -2.17, -0.17], ["O", 0.67, -1.35, 2.05], ["O", 0.67, 1.35, -2.05], ["O", 2.28, -0.6, -1.42], ["O", 2.29, 0.6, 1.43], ["Si", 0.61, -2.57, 0.96], ["Si", 0.61, 2.58, -0.96], ["O", -2.3, -0.7, -1.46], ["O", -2.3, 0.71, 1.47], ["Si", 1.52, 0.1, -2.68], ["Si", 1.52, -0.1, 2.68], ["Si", -1.97, -2.2, -0.92], ["Si", -1.97, 2.2, 0.92], ["O", 2.02, -2.68, 0.21], ["O", 2.02, 2.68, -0.2]], "-1": [["Si", -1.7, 0.41, -1.51], ["O", 1.0, -1.76, 1.19], ["O", 2.05, 1.53, -1.0], ["O", 1.07, 2.11, 1.41], ["O", -1.55, -1.92, 1.37], ["Si", -0.29, -2.75, 0.85], ["O", -0.33, -2.91, -0.77], ["O", -0.94, 1.06, 2.69], ["O", 2.05, -0.73, -2.26], ["Si", -0.38, 2.44, 2.05], ["O", -1.02, 1.03, -2.9], ["O", -2.78, 1.55, -0.96], ["Si", 2.09, 2.6, 0.23], ["O", -1.32, 2.96, 0.85], ["Si", 3.01, 0.37, -1.59], ["O", -2.7, -0.76, -2.12]]}}}, "notes": {"on all the methods": ["Charges from +3 to −1 were calculated, in a supercell of 72 atoms whose images lie 9.8 Å apart. There, at one mean-value k-point, away from Γ, VASP relaxed 78 defect structures with PBEsol, and then, with r²SCAN, the best at each charge that the defect held. A relaxation stops, often at its first step in the second functional, once it is predicted to gain under 4 meV more in the first or 8 meV in the second (16 after its first step), and that gain is counted. One that runs out of steps may have up to 50 meV left. The size correction (after Kumagai and Oba) uses a static permittivity of 4.4 to 4.6 by axis. Of the structures in PBEsol, 48 began from random places, at charges of +2, +1, 0 and −1. Where PBEsol left other forms near the best there, the lowest few were relaxed in r²SCAN too. Last, nine in PBEsol began from the best structure of a nearby charge. That stage found no clearly lower state that is counted. Since the first supercell's size can decide between close structures, six more of them, at charges of +2, +1, 0 and −1, were relaxed in r²SCAN in a larger one too. No clearly lower state came of that. After all that, one more structure was supplied, since other runs of ours suggested a lower state or a further stable charge. At −1 there was one from a separate search of ours for the same defect, in r²SCAN and HSE06, whose moves of the atoms were copied from a wider supercell. That one was relaxed in r²SCAN in the first supercell and, if it was sound there, in the larger one, which decides. That lowered r²SCAN's own state by 0.94 eV at −1. No such find was supplied at other charges, whose changes in the larger supercell stay as they were.", "But for what was supplied, only its likeliest places and some random ones were calculated, so a lower one may have been missed.", "A guest that takes a host atom's site, and leaves that atom between the others, can count as this defect too, but the search often misses such forms. The values aren't compared with those of the two as separate defects, which may cost less.", "Only the nearest neighbours are listed, so longer bonds may be left out.", "Every value leaves out spin–orbit coupling, which in r²SCAN hardly changes the host's gap.", "The host was relaxed with its symmetry kept. On a coarser k-mesh that both codes took, VASP's gap with the supercell's PAW files differs from our DFT code's in HSE06 by −0.005 eV (−0.1%), and in DD-RSH-CAM by −0.001 eV (+0.0%).", "DD-RSH-CAM's share of exact exchange comes from the electronic permittivity in r²SCAN, and wasn't made self-consistent. Fitted to the screening in the random-phase approximation on r²SCAN's bands, its inverse range is 1.42 Å⁻¹.", "The search can still miss a lower structure. In 91 settled defects of a random sample, twelve further random starting structures at each charge that they held lowered the least energy at some Fermi level by over 0.1 eV in 11, in r²SCAN's first supercell. The median of those falls was 0.4 eV (17% of the gap), and the largest 1.9 eV. Counting unstable charges too, 27 of 424 states fell by over 0.1 eV. This record's values include no such further random structures.", "To scale any error here, 0.1 eV is 1.3% of this crystal's gap in HSE06. The tests and other runs of ours that the methods' notes cite mostly used earlier builds of the programs."], "on r²SCAN": ["Aligned by the mean electrostatic potential, HSE06's valence-band top lies 0.89 eV below r²SCAN's, and its conduction-band bottom 0.30 eV above r²SCAN's, whose gap is 6.60 eV with the supercell's settings. Unless it is said below, a deep level stays put while those edges move, so its depth changes by that edge's shift.", "With r²SCAN, VASP also relaxed the states that are stable or nearly so in a larger supercell, of 162 atoms whose images lie 13.8 Å apart, and corrected them likewise. That changed their energies by +0.07 eV at +2, +0.11 eV at +1, +0.16 eV at 0 and −0.05 eV at −1. The results include those changes, while the structures and the relaxation that follows a capture are the first cell's. Any other charge takes the change of the nearest one that was repeated. Counting from the valence-band top, the first cell alone gave (+2/+1) at 0.47 eV; (+1/−1) at 5.62 eV. A still larger cell might move the formation energy by up to as much again, either way.", "The level (+1/−1) takes more than one electron at once (negative U), and there the charge 0 lies 0.51 eV higher.", "At a charge of +1, it has 4 O at 2.24 to 2.55 Å. At a charge of +2, with one unpaired electron and 47% of the atoms' spin on one Ag, it has 6 O at 2.09 to 2.53 Å. At a charge of −1, it has 1 Si at 2.31 Å and 3 O at 2.35 to 2.75 Å, and 2 O atoms have moved 2.4 to 2.5 Å away from it.", "At a charge of +2 the defect can capture an electron from the conduction-band bottom, which frees 7.28 eV. The atoms then move, by 5.6 amu^½ Å in mass-weighted distance, and give 1.00 eV to phonons, so the emission peaks at 6.28 eV. Of that relaxation, 0.35 eV is the correction for the cell's size, mostly for the ions' polarisation beyond it. The motion and its forces are only those within the cell. By the forces that set off that motion, the phonons' mean energy is 80 meV. That makes the band 0.67 eV wide at half its height in the cold, and 0.70 eV at 300 K. The two states' parabolas cross 9.9 eV up, which is the classical barrier to capture without light. Any error in HSE06's gap passes into these energies. Stiff modes rule the phonons' mean energy, and far softer ones the atoms' motion, so that Huang–Rhys factor can't be trusted. This isn't the light of a transition within Ag's own d or f shells, which wasn't calculated. In our tests of an earlier version of this method in GaN, emission peaks were 0.15 to 0.9 eV too low, or 4 to 26% of its gap.", "Where Ag has a partly filled d or f shell, its levels are less sure, since r²SCAN misplaces such a shell.", "These numbers aren't settled, and are only for information. With the Fermi level at the valence-band top, the formation energy came out at 0.67 eV at a charge of +3.", "With the Fermi level less than 1.26 eV above the valence-band top its energy is below zero, so it would form until it had pushed the Fermi level back.", "The size correction reaches 2.1 eV in the first supercell, so the energy at a charge of +2 is less sure. The level (+2/+1) lies inside r²SCAN's own valence band, and would leave the gap if it moved with that edge to HSE06's. By this method, the last hole at a charge of +2 is bound hardly more deeply, if at all, than one that traps itself in the perfect crystal, which gains 0.68 eV with its self-interaction avoided. So it may belong or pass to the host, and that charge may not be stable. HSE06 often makes so wide a gap too narrow, by a few tenths of an eV or, in the widest, by over 2 eV, so levels may lie further from one edge or both than is given, and one just inside the true gap may be missed. The edges' error also passes into the formation energies of charged states, and of those with a shallow or localised carrier.", "The chemical potentials rest on energies at 0 K in r²SCAN, by our DFT code, of the elements, the host and any competing phases, each relaxed within its symmetry and searched for lower magnetic states in small cells. Those phases were picked from lists of known and predicted crystals by earlier calculations and learned potentials' estimates, so one may have been missed. Unmeasured cells that seem to be only the host with a little of the guest weren't counted."], "on HSE06": ["Our DFT code then relaxed the perfect cell and seven of the defect's structures in HSE06, on the same lattice. The perfect cell's atoms moved by up to 0.02 Å, which gained 0.04 eV, and the defect's structures were given the same moves beforehand. The valence-band top and the gap of 7.82 eV are HSE06's by our DFT code for the crystal's own cell, whose atoms were relaxed likewise, but on a k-mesh and with its symmetry kept. That widened the gap by 0.03 eV.", "At each structure's end our DFT code searched for a lower electronic state, with the net spin free. The atoms were held in that search, so it can miss a state that is lower only once they have moved. For the states that count it found none more than 0.03 eV lower.", "At a charge of +1 the defect was also relaxed from the structure and spin that it has in DD-RSH-CAM, which gave no clearly lower state that it holds tightly. Last, this hybrid relaxed the defect straight from each supplied structure. At −1 that gave the state that counts, whose gain on relaxing is from there.", "With r²SCAN, VASP also relaxed the states that are stable or nearly so in a larger supercell, of 162 atoms whose images lie 13.8 Å apart, and corrected them likewise. That changed their energies by +0.07 eV at +2, +0.11 eV at +1, +0.16 eV at 0 and −0.05 eV at −1. HSE06 wasn't run in that cell, and its energies at those charges are given the same changes. Any other charge takes the change of the nearest one that was repeated.", "As the Fermi level rises through the gap, the defect's charge goes from +2 to +1, then −1. (+2/+1) lies 0.25 eV above the valence-band top and 7.57 eV below the conduction-band bottom. (+1/−1) lies 5.55 eV above the valence-band top and 2.27 eV below the conduction-band bottom. It takes more than one electron at once (negative U), and there the charge 0 lies 0.62 eV higher.", "Counting from the valence-band top, the study from r²SCAN's energies, in HSE06's gap of 7.79 eV on r²SCAN's structure, has (+2/+1) at 0.51 eV; (+1/−1) at 5.54 eV.", "At a charge of +1, it has 4 O at 2.23 to 2.53 Å. At a charge of +2, with one unpaired electron and 55% of the atoms' spin on one Ag, it has 6 O at 2.06 to 2.50 Å. At a charge of −1, it has 1 Si at 2.33 Å and 4 O at 2.34 to 2.83 Å, and 2 O atoms have moved 2.4 to 2.5 Å away from it.", "The defect's own relaxation in HSE06 gained 0.17 eV at +3, 0.02 eV at +2, 0.01 eV at +1, 0.01 eV at 0 and 5.24 eV at −1.", "At a charge of +2 the defect can capture an electron from the conduction-band bottom, which frees 7.57 eV. The atoms then move, by 5.6 amu^½ Å in mass-weighted distance, and give 1.21 eV to phonons, so the emission peaks at 6.36 eV. Of that relaxation, 0.35 eV is the correction for the cell's size, mostly for the ions' polarisation beyond it. The motion and its forces are only those within the cell. By the forces that set off that motion, the phonons' mean energy is 83 meV. That makes the band 0.75 eV wide at half its height in the cold, and 0.78 eV at 300 K. The two states' parabolas cross 8.4 eV up, which is the classical barrier to capture without light. Any error in HSE06's gap passes into these energies. Stiff modes rule the phonons' mean energy, and far softer ones the atoms' motion, so that Huang–Rhys factor can't be trusted. This isn't the light of a transition within Ag's own d or f shells, which wasn't calculated. This hybrid's light, as it's calculated here, wasn't checked against measurement.", "Where Ag has a partly filled d or f shell, its levels are less sure, since its starting structures and spins come mostly from semilocal functionals, and a hybrid too can misplace such a shell. That near the valence-band top, and at so high a charge, (+2/+1) may not lie in the gap at all, given the error of the correction for the cell's size.", "In the study in r²SCAN, the last hole at a charge of +2 is bound hardly more deeply, if at all, than one that traps itself in the perfect crystal, which gains 0.68 eV with its self-interaction avoided. So it may belong or pass to the host, and that charge may not be stable. HSE06 often makes so wide a gap too narrow, by a few tenths of an eV or, in the widest, by over 2 eV, so levels may lie further from one edge or both than is given, and one just inside the true gap may be missed."], "on DD-RSH-CAM": ["Our DFT code then relaxed the perfect cell and seven of the defect's structures in DD-RSH-CAM, on the same lattice. The perfect cell's atoms moved by up to 0.10 Å, which gained 1.10 eV, and the defect's structures were given the same moves beforehand. The valence-band top and the gap of 10.96 eV are DD-RSH-CAM's by our DFT code for the crystal's own cell, whose atoms were relaxed likewise, but on a k-mesh and with its symmetry kept. That widened the gap by 0.13 eV. DD-RSH-CAM's share of exact exchange falls from 100% at short range to 42% at long range, which is the inverse of the crystal's electronic permittivity, and is half way between at 0.3 Å.", "At each structure's end our DFT code searched for a lower electronic state, with the net spin free. The atoms were held in that search, so it can miss a state that is lower only once they have moved. For the states that count it found none more than 0.03 eV lower.", "At a charge of +1 the defect was also relaxed from the structure and spin that it has in HSE06, which gave no clearly lower state that it holds tightly. Last, this hybrid relaxed the defect straight from each supplied structure. At −1 that gave the state that counts, whose gain on relaxing is from there.", "With r²SCAN, VASP also relaxed the states that are stable or nearly so in a larger supercell, of 162 atoms whose images lie 13.8 Å apart, and corrected them likewise. That changed their energies by +0.07 eV at +2, +0.11 eV at +1, +0.16 eV at 0 and −0.05 eV at −1. DD-RSH-CAM wasn't run in that cell, and its energies at those charges are given the same changes. Any other charge takes the change of the nearest one that was repeated.", "As the Fermi level rises through the gap, the defect's charge goes from +2 to +1, then −1. (+2/+1) lies 1.88 eV above the valence-band top and 9.09 eV below the conduction-band bottom. (+1/−1) lies 7.86 eV above the valence-band top and 3.10 eV below the conduction-band bottom. It takes more than one electron at once (negative U), and there the charge 0 lies 0.80 eV higher.", "Counting from the valence-band top, the study from r²SCAN's energies, in HSE06's gap of 7.8 eV, has (+2/+1) at 0.51 eV; (+1/−1) at 5.54 eV. That puts (+2/+1) 7.28 eV and (+1/−1) 2.25 eV below HSE06's conduction-band bottom.", "At a charge of +1, it has 6 O at 2.28 to 2.57 Å. At a charge of +2, with one unpaired electron and 68% of the atoms' spin on one Ag, it has 6 O at 2.04 to 2.47 Å. At a charge of −1, it has 3 O at 2.32 to 2.71 Å and 1 Si at 2.36 Å, and 2 O atoms have moved 2.4 to 2.6 Å away from it.", "The defect's own relaxation in DD-RSH-CAM gained 0.85 eV at +3, 0.16 eV at +2, 0.14 eV at +1, 0.13 eV at 0 and 6.10 eV at −1.", "At a charge of +2 the defect can capture an electron from the conduction-band bottom, which frees 9.09 eV. The atoms then move, by 4.7 amu^½ Å in mass-weighted distance, and give 1.42 eV to phonons, so the emission peaks at 7.67 eV. Of that relaxation, 0.39 eV is the correction for the cell's size, mostly for the ions' polarisation beyond it. The motion and its forces are only those within the cell. By the forces that set off that motion, the phonons' mean energy is 84 meV. That makes the band 0.81 eV wide at half its height in the cold, and 0.84 eV at 300 K. The two states' parabolas cross 10.4 eV up, which is the classical barrier to capture without light. Any error in DD-RSH-CAM's gap passes into these energies. Stiff modes rule the phonons' mean energy, and far softer ones the atoms' motion, so that Huang–Rhys factor can't be trusted. This isn't the light of a transition within Ag's own d or f shells, which wasn't calculated. This hybrid's light, as it's calculated here, wasn't checked against measurement.", "Where Ag has a partly filled d or f shell, its levels are less sure, since its starting structures and spins come mostly from semilocal functionals, and a hybrid too can misplace such a shell.", "In the study in r²SCAN, the last hole at a charge of +2 is bound hardly more deeply, if at all, than one that traps itself in the perfect crystal, which gains 0.68 eV with its self-interaction avoided. So it may belong or pass to the host, and that charge may not be stable. In our tests on oxides of Zn, Cd or main-group metals, DD-RSH-CAM's gap was usually wider than the measured one, in nine of them by 0.7 eV on average. So this gap may be too wide, and levels may lie nearer one edge or both than is given."]}, "run_times": ["HSE06 single point, with a search for lower states, in our DFT code, 2 runs (72 to 73 atoms): 75 to 142 s each on 8 vCPUs (AMD EPYC).", "HSE06 relaxation, with a search for lower states, in our DFT code, 5 runs (72 to 73 atoms): 133 to 1,959 s each on 8 vCPUs (AMD EPYC, Intel Xeon).", "HSE06 band edges of the host in our DFT code (9 atoms): 10 s on 16 vCPUs (AMD EPYC).", "HSE06 relaxation of the host's own cell in our DFT code (9 atoms): 19 s on 8 vCPUs (AMD EPYC).", "HSE06 band edges of the host in our DFT code (9 atoms): 29 s on 8 vCPUs (Intel Xeon).", "HSE06 relaxation, with a search for lower states, in our DFT code, 5 runs (73 atoms): 14 to 28 s each on one H200.", "DD-RSH-CAM single point, with a search for lower states, in our DFT code, 2 runs (72 to 73 atoms): 212 to 242 s each on 8 vCPUs (AMD EPYC, Intel Xeon).", "DD-RSH-CAM relaxation, with a search for lower states, in our DFT code, 5 runs (72 to 73 atoms): 233 to 1,166 s each on 8 vCPUs (AMD EPYC, Intel Xeon).", "DD-RSH-CAM band edges of the host in our DFT code (9 atoms): 22 s on 16 vCPUs (AMD EPYC).", "DD-RSH-CAM relaxation of the host's own cell in our DFT code (9 atoms): 56 s on 8 vCPUs (AMD EPYC).", "DD-RSH-CAM band edges of the host in our DFT code (9 atoms): 30 s on 8 vCPUs (AMD EPYC).", "DD-RSH-CAM relaxation, with a search for lower states, in our DFT code, 4 runs (72 to 73 atoms): 26 to 35 s each on one H200.", "DD-RSH-CAM relaxation, with a search for lower states, in our DFT code, 2 runs (73 atoms): 40 to 53 s each on one H100.", "HSE06 single point of a reference in our DFT code (1 atoms): 16 s on 8 vCPUs (AMD EPYC).", "r²SCAN single point, with a search for lower states, in our DFT code, 4 runs (72 to 73 atoms): 26 to 82 s each on 8 vCPUs (AMD EPYC).", "r²SCAN single point of a reference in our DFT code (1 atoms): 4 s on 8 vCPUs (AMD EPYC).", "G₀W₀ of the host in our DFT code (9 atoms): 6 s on 16 vCPUs (AMD EPYC).", "G₀W₀ of a doped supercell in our DFT code, 2 runs (73 atoms): 42 to 50 s each on 16 vCPUs (AMD EPYC, Intel Xeon)."]}